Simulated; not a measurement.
{"formula": "Nb3Mo", "space_group": "P4/mmm", "property": "relaxed structure and formation energy", "method": {"name": "r²SCAN", "program": "dft", "known_error": "On alloys and other crystals with few anions or none in our tests, it missed measured formation enthalpies by 0.05 eV per atom and volumes by 1.5% on average. Its competing phases and elements may have used any of our builds. Put on one zero, their energies agreed within 0.13 meV per atom in nine of ten, but about one magnetic run in fifty ended in another state."}, "notes": ["A learned potential took the relaxation's first steps, and DFT finished it. No distortion of lower symmetry was looked for, except any that an order of spins or orbitals brings, so the crystal may be unstable against one.", "The hull is built from a list of measured and predicted phases of these elements, in the same method. Most of those were relaxed by a learned potential and then loosely by DFT, which in a few left the potential's cell as it was.", "In our tests the cohesive energies of 22 transition metals missed by 0.4 eV per atom on average, and a compound carries its elements' errors in proportion.", "The states at the Fermi level are averaged over about 0.1 eV.", "A label such as Nb1 counts that element's sites, in the structure's order.", "The formation energy is relative to bcc Nb and bcc Mo."], "values": {"formation_energy_eV_per_atom": -0.05, "energy_above_hull_meV_per_atom": 25, "cohesive_energy_eV_per_atom": 6.28, "band_gap_eV": 0.0, "states_at_fermi_level_per_eV_per_atom": 1.16, "unenhanced_sommerfeld_coefficient_mJ_per_K2_per_mol_of_atoms": 2.74, "density_g_per_cm3": 9.0, "volume_Å3_per_atom": 17.29, "magnetic_order": "none", "dimensions_of_bonding": 3, "is_polar": false, "nearest_neighbours_Å": {"Nb–Mo": 2.82, "Nb–Nb": 2.82}, "neighbours": {"Nb1": "10 Nb (8 at 2.82 and 2 at 3.25 Å) and 4 Mo at 3.26 Å", "Nb2": "10 Nb (4 at 2.82, 2 at 3.25 and 4 at 3.26 Å) and 4 Mo at 2.82 Å", "Mo": "12 Nb (8 at 2.82 and 4 at 3.26 Å) and 2 Mo at 3.25 Å"}, "lowest_mixture_of_other_formulas": [{"formula": "Nb2Mo", "space_group": "I4/mmm", "share_of_atoms": 0.75, "formation_energy_eV_per_atom": -0.1, "structure_is_from": "Alexandria"}, {"formula": "Nb", "share_of_atoms": 0.25}], "energy_above_that_mixture_meV_per_atom": 25}, "measured": ["Measured on Nb0.75Mo0.25 (alloy, bcc, Im-3m): Sommerfeld coefficient 4.52 mJ/(K²·mol of atoms)."], "structure": {"cell": {"a": 4.609, "c": 3.255}, "sites": [["Nb", "1a", 0, 0, 0], ["Nb", "2e", 0, 0.5, 0.5], ["Mo", "1c", 0.5, 0.5, 0]], "relaxed_in": "r²SCAN", "before_relaxation": {"source": "a calculated one from the Alexandria database", "space_group": "P4/mmm", "cell": {"a": 4.622, "c": 3.282}, "sites": [["Nb", "1a", 0, 0, 0], ["Nb", "2e", 0, 0.5, 0.5], ["Mo", "1c", 0.5, 0.5, 0]]}}, "notes_on_the_results": {"notes": ["Another structure of this formula, one built by analogy with a form of V₃Mo, in space group Fm-3m, lies 4 meV per atom below the crystal, which counts as a tie, and has nearly the same volume.", "No lower state came from starting with parallel or opposed spins."]}, "run_times": {"relaxation_and_ground_state": ["The learned potential PET-MAD, first guess at the structure, which DFT may not use (4 atoms): 9 s on 4 vCPUs (AMD EPYC).", "r²SCAN single point, 16 runs: from 4 s (4 atoms, 448 k-points, light settings) to 11 s (8 atoms, 224 k-points, spin-polarised, light settings) on 4 vCPUs (AMD EPYC), summing to 1.8 min.", "r²SCAN relaxation (4 atoms, 512 k-points, 5 steps): 6 s on 4 vCPUs (AMD EPYC).", "r²SCAN relaxation (4 atoms, 2,800 k-points, 5 steps): 11 s on 16 vCPUs (AMD EPYC).", "r²SCAN single point with band energies (4 atoms, 648 k-points, bands at 282 k-points): 6 s on 4 vCPUs (AMD EPYC).", "Together these used 12 vCPU-minutes."]}}